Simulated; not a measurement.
{"formula": "Nb5V5Ge6", "space_group": "Amm2", "property": "magnetic ground state among collinear orders", "method": {"name": "r²SCAN", "program": "dft", "known_error": "On metals of V to Ni other than oxides and halides in our tests, it told rightly whether a magnet has a net moment or is an antiferromagnet in 82 of 96, made strong magnets' net moments 14% too large on average, and gave moments to 13 of 22 that have no magnetic order. Its competing phases and elements may have used any of our builds. Put on one zero, their energies agreed within 0.13 meV per atom in nine of ten, but about one magnetic run in fifty ended in another state."}, "notes": ["The moments are spins alone, and a site's is that within a sphere whose radius is about 0.4 of its atom's shortest bond.", "A label such as Nb3 counts that element's sites, in the structure's order.", "Plain r²SCAN's moments in the antiferromagnetic metals that we tested were about right where the measured ones are large, but 1 to 2 μB too high where those are about 2 μB or less. Plain r²SCAN also gives moments, small or large, to many metals that have no magnetic order."], "caution": "Some of these results are doubtful; see the notes after them.", "structure": {"cell": {"a": 5.042, "b": 12.923, "c": 7.497}, "sites": [["Nb", "2a", 0, 0, 0], ["Nb", "4d", 0, 0.1133, 0.3456], ["Nb", "4e", 0.5, 0.1274, 0.1011], ["V", "2b", 0.5, 0, 0.4885], ["V", "8f", 0.2537, 0.1683, 0.7331], ["Ge", "2a", 0, 0, 0.6381], ["Ge", "2b", 0.5, 0, 0.8285], ["Ge", "4d", 0, 0.204, 0.0282], ["Ge", "4e", 0.5, 0.1919, 0.4297]], "relaxed_in": "r²SCAN", "starting_structure": "a calculated one from the Alexandria database"}, "values": {"magnetic_order": "antiferromagnetic", "kind_of_order_is_decided_in_this_method": true, "net_moment_μB_per_formula_unit": 0.0, "site_moments_μB": {"Nb3": [0.06, -0.06], "V1": [1.46, -1.46], "V2": [0.18, -0.18]}, "list_of_orders": [{"order": "the ground state's order (spins opposed in all of the V1–V1 pairs at 5.04 Å and none at 7.48 Å)", "energy_meV_per_magnetic_atom": -13.9}, {"order": "spins opposed in all of the V1–V1 pairs at 5.04 Å and 2/3 at 7.48 Å", "energy_meV_per_magnetic_atom": -5.2}, {"order": "parallel spins", "energy_meV_per_magnetic_atom": 0}, {"order": "spins opposed in none of the V1–V1 pairs at 5.04 Å and 2/3 at 7.48 Å", "energy_meV_per_magnetic_atom": 13.7}]}, "ground_state": {"method": "r²SCAN", "program": "dft", "energy_above_hull_meV_per_atom": 26}, "notes_on_the_results": {"notes": ["By their coarse meshes of k-points, the list's energies can be several meV off.", "Spins are opposed in all of the V1–V1 pairs at 5.04 Å. The spins form alternating (100) layers, 5.0 Å apart.", "This is the lowest state found from seven collinear starts. The list's distances and energies, per magnetic atom, are from rougher runs with fewer k-points, on the structure relaxed from parallel spins. With the two compared states relaxed and with the full k-points, this state lies 14.9 meV per magnetic atom below parallel spins. The list leaves out the state without moments, which lies at +94. The atoms that count as magnetic here are 1/5 of the V."]}}